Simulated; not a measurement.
{"formula": "Ag", "space_group": "P6_3/mmc", "property": "lattice thermal conductivity", "of": {"temperature_K": 600}, "method": {"name": "the phonons' Boltzmann equation with three-phonon, four-phonon and isotope scattering but none by electrons, and wave-like tunnelling between branches, on forces from r²SCAN", "program": "The DFT code, phono3py 4.13 and FourPhonon 1.3, with our own scripts for the force constants", "known_error": "In our tests near 300 K, some in PBEsol, crystals that were too anharmonic for this method or had imaginary modes came out at 0.3 to 4 times the measured value."}, "notes": ["In r²SCAN the crystal has no gap, or one of under 0.1 eV. Heat that electrons carry, which is most of a good metal's, is left out, and so is their scattering of phonons. In our test, InAs, InSb and black phosphorus, whose calculated gaps are under 0.1 eV, came within 13% of their measured conductivities. Cu, TiC and θ-TaN came within 15% of the lattice's part in published calculations that have that scattering, but W was 4 times as high. Al was about 2 to 3.5 times as high as published even without it. TiN, HfN, TaC and NbC, which were checked for their high values, were 4 to 9 times as high as published lattice parts.", "The supercells' electrons are smeared by 0.2 eV, which weakens any anomaly that comes from the Fermi surface.", "Wavevectors q are in the reciprocal axes of the conventional cell."], "caution": "Some of these results are doubtful; see the notes after them.", "values": {"conductivity_W_per_m_K": null}, "structure": {"cell": {"a": 2.898, "c": 4.764}, "sites": [["Ag", "2c", "1/3", "2/3", 0.25]], "relaxed_in": "r²SCAN", "starting_structure": "a measured one from the Crystallography Open Database"}, "ground_state": {"method": "r²SCAN", "program": "dft", "energy_above_hull_meV_per_atom": 4, "magnetic_order": "none"}, "notes_on_the_results": {"notes": ["The conductivity isn't settled, since in displacements as large as thermal motion's at 600 K the cubic forces are 36.6% of the harmonic ones, and we trust force constants of the lattice at rest only up to 30%. The fitted force constants give no imaginary phonon.", "Its phonons' widths are on average 8.7% of their frequencies, where we trust this perturbation theory only up to 8%. Without four-phonon scattering, whose calculated rates are unsure once they are so high, the mean width would be 5.8%. The solution itself came to 1.41 W/(m K), as a mean over directions. That and the figures below may be far off, and count as no values. In our tests, crystals that were too anharmonic mostly came out at 0.4 to 0.9 times their measured conductivities, but CuI at 4 times. The force constants were fitted to the forces in 76 randomly displaced supercells.", "By direction, the solution came to 1.45 W/(m K) in the plane of a and b, and 1.34 along c.", "The heat capacity is 2.38 MJ/(m³ K). In displacements as large as classical thermal motion's, the cubic forces are 37% of the harmonic ones. The strongest bonds set that figure, which says little of a loosely held atom. Over all the modes, most of which carry little heat, the phonons' widths are on average 8.7% of their frequencies, and would be 5.8% without four-phonon scattering. Four-phonon collisions make 32% of the scattering of those that carry the heat.", "Half of the heat is carried by phonons below 76 cm⁻¹, and nine tenths below 120, in a spectrum that reaches 163. Half is carried by free paths of over 2.1 nm, in modes that hold 7.9% of the heat capacity. Half is carried by phonons that are faster than 1.7 km/s, and half by those that live longer than 0.94 ps. These medians follow whichever modes still carry the heat, so more scattering can raise them.", "By frequency, in steps of 20 cm⁻¹ from zero, the shares of the heat are 11, 15, 13, 14, 20, 17 and 8%, with 3% above 140. By branch, counted from the lowest at each wavevector, they are 17, 21, 26, 17, 16 and 3%.", "These are the 8 modes with the largest shares of the heat on this mesh of 10,935 wavevectors, each with its number of equivalent wavevectors, its frequency, speed and lifetime, and their joint share: branch 3 at q = (1/27, 0, 0), ×6, 18 cm⁻¹, 3.7 km/s, 24 ps, 2.9%; branch 3 at q = (1/27, 0, 1/15), ×12, 24 cm⁻¹, 3.6 km/s, 13 ps, 2.7%; branch 3 at q = (0, 0, 1/15), ×2, 19 cm⁻¹, 4.0 km/s, 35 ps, 1.8%; branch 3 at q = (1/27, 1/27, 1/15), ×12, 35 cm⁻¹, 3.5 km/s, 7.2 ps, 1.1%; branch 2 at q = (1/27, 0, 1/15), ×12, 14 cm⁻¹, 2.0 km/s, 16 ps, 1.0%; branch 3 at q = (1/27, 0, 2/15), ×12, 40 cm⁻¹, 3.7 km/s, 5.3 ps, 0.9%; branch 3 at q = (2/27, 0, 1/15), ×12, 39 cm⁻¹, 3.5 km/s, 5.5 ps, 0.8%; branch 3 at q = (2/27, 1/27, 1/15), ×24, 49 cm⁻¹, 3.3 km/s, 3.2 ps, 0.8%. The modes nearest Γ also stand for the longer waves that the mesh misses, so their shares, and those of the lowest frequencies, depend on the mesh. The four-phonon rates are sampled at random, so the lifetime and share of a mode that is scattered mostly that way can be far off.", "It would be 66% higher without four-phonon scattering, the same with one isotope of each element, and 7% lower by relaxation times, which treat every collision as resisting the flow. The rise without four-phonon scattering is more than those collisions' share suggests, partly since it rests on modes with little other scattering, which are sampled coarsely. Tunnelling between modes gives 8% of it, or 0.11 W/(m K), which is left out of the shares of the heat above. Tunnelling isn't calculated again for any figure in grains, with one isotope or without four-phonon scattering. Our own correction for the longest sound waves, which phono3py's mesh samples poorly, gives 4% of the conductivity. In grains of 100 nm, whose walls scatter every phonon, it is 1.31 W/(m K), or 93% as much.", "At 600 K its phonons are strongly damped. Heat then also shifts their frequencies, which is left out, and can change the value by a third or more.", "A separate calculation of its harmonic spectrum, by frozen waves, found no imaginary mode at its own wavevectors.", "The remaining notes are on the crystal's structure and ground state.", "r²SCAN puts another form of this element lower, and its energy above the hull is measured from that."]}, "run_times": {"this_property": ["Drawing of randomly displaced supercells: 1 s on 4 vCPUs (AMD EPYC).", "r²SCAN single point, 78 runs: from 9 s (18 atoms, 60 k-points) to 45 s (30 atoms, 80 k-points) on 16 vCPUs (AMD EPYC), summing to 28 min.", "r²SCAN single point, 2 runs (18 atoms, 54 k-points): 30 to 33 s each on 4 vCPUs (AMD EPYC).", "phono3py and FourPhonon, phonon Boltzmann transport with three-phonon scattering and randomly sampled four-phonon processes, after a fit of force constants to given forces (2 atoms, 10,935 three-phonon q-points): 5.9 min on 16 vCPUs (Intel Xeon).", "Together these used 9.0 vCPU-hours."]}}